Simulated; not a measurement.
{"formula": "La12Co5Pt", "space_group": "C2/m", "property": "magnetic ground state among collinear orders", "method": {"name": "r²SCAN+rVV10", "program": "dft", "known_error": "On metals of V to Ni other than oxides and halides in our tests, it told rightly whether a magnet has a net moment or is an antiferromagnet in 82 of 96, made strong magnets' net moments 14% too large on average, and gave moments to 13 of 22 that have no magnetic order. Its competing phases and elements may have used any of our builds. Put on one zero, their energies agreed within 0.13 meV per atom in nine of ten, but about one magnetic run in fifty ended in another state."}, "notes": ["The moments are spins alone, and a site's is that within a sphere whose radius is about 0.4 of its atom's shortest bond.", "A label such as Co1 counts that element's sites, in the structure's order.", "The values with spin–orbit coupling rest on a further run, with no atom moved and the spins started along c. All the others leave it out.", "The polarisation is averaged over about 0.1 eV.", "Moments that are too large can reverse the polarisation's sign, as they do in iron.", "r²SCAN puts the magnetic metals Cr, Fe and Co too low in energy beside many of their compounds, so one that has been made can seem unstable, most of all where that element is among its competing phases.", "In our tests, without rVV10, r²SCAN made most magnetic metals' net moments too large, a few by over half. A weak moment can be several times too large, and even a large one may not be real."], "caution": "Some of these results are doubtful; see the notes after them.", "structure": {"cell": {"a": 7.102, "b": 12.348, "c": 12.739, "beta": 100.25}, "sites": [["La", "4i", 0.1837, 0, 0.6174], ["La", "4i", 0.373, 0, 0.1189], ["La", "8j", 0.1335, 0.1653, 0.8887], ["La", "8j", 0.2112, 0.3235, 0.6178], ["Co", "2a", 0, 0, 0], ["Co", "4g", 0, 0.3346, 0], ["Co", "4h", 0, 0.1664, 0.5], ["Pt", "2d", 0, 0.5, 0.5]], "relaxed_in": "r²SCAN+rVV10", "starting_structure": "a calculated one from the Alexandria database"}, "values": {"magnetic_order": "ferromagnetic", "kind_of_order_is_decided_in_this_method": true, "net_moment_μB_per_formula_unit": 1.17, "magnetisation_T": 0.025, "site_moments_μB": {"Co1": 0.09, "Co2": 0.1, "Co3": 0.04}, "spin_polarisation_at_fermi_level_percent": 12, "with_spin_orbit": {"net_spin_moment_μB_per_formula_unit": 0.89}, "without_it_on_the_same_k_points": {"net_spin_moment_μB_per_formula_unit": 0.98}, "list_of_orders": [{"order": "parallel spins", "energy_meV_per_magnetic_atom": 0}, {"order": "no moments", "energy_meV_per_magnetic_atom": 3.7}]}, "ground_state": {"method": "r²SCAN+rVV10", "program": "dft", "energy_above_hull_meV_per_atom": 125}, "notes_on_the_results": {"notes": ["By their coarse meshes of k-points, the list's energies can be several meV off.", "DFT often gives a metal weak moments that the real one lacks, so this one's may not be real.", "This is the lowest state found from 11 collinear starts. The list's distances and energies, per magnetic atom, are from rougher runs with fewer k-points, on the structure relaxed from parallel spins. With the full k-points, and relaxed only where that promised a gain, the best other state lies 5.4 meV per magnetic atom higher. Most of the moment lies outside the spheres of the atoms that count as magnetic, so these energies aren't couplings between those atoms' spins. The atoms that count as magnetic here are 3/5 of the Co."]}}